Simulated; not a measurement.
{"formula": "Cu3BrCl3", "space_group": "P6_3/m", "property": "orbital make-up of the electronic states", "method": {"name": "r²SCAN+U+rVV10 (U = 3 eV on Cu), with Löwdin's projections of the states", "program": "our DFT code", "known_error": "In our tests on eleven compounds of Cr to Ni, VASP's U, which acts on other orbitals than our DFT code's, gave the d states 1 to 9 points more of the valence edge, in one made the lowest empty state another band's, and moved the d states' centre up by up to 0.4 eV and the anion's p down by up to 0.6 in the five where those were compared, while another choice of orbitals often changes a share by 10 to 60% of itself."}, "notes": ["Our DFT code projects the states on free atoms' orbitals, made orthogonal by Löwdin's method, and our own script averages over energy, so counts and shares are approximate.", "A shell's centre is the mean energy of the middle 80% of its filled states, over all its element's atoms, and its marks are the means around their 10% and 90% points. Its count includes its share of the bonds, so a formally empty shell has one too.", "Energies are from the Fermi level, and states are counted down to −12 eV, or −17 for Br 4p and Cl 3p. A shell may have gaps between its marks, so its centre is a mean and needn't be a level. Weight in a distant band can pull a mark far out, and the centre too.", "The U lowers the filled states of the shell that it acts on and raises the empty ones, so these figures depend on its size.", "Densities of states are of both spins, and are converged to about 5%, except beside narrow peaks and in dips. Those at the Fermi level are averaged over about 0.1 eV, so beside a steep edge they take in its tail.", "The rest of the states lies in shells that aren't named, such as most elements' outer s, or in no orbital, as between the atoms. Most metals' empty p shells aren't projected on, so their neighbours' counts and shares take in part of that weight.", "These states are calculated without spin–orbit coupling, which would split Br 4p.", "The remaining notes are on the crystal's structure and ground state.", "r²SCAN+U+rVV10 can choose the wrong magnetic order, or give one to a crystal that really has none."], "caution": "The crystal's structure or ground state is in some doubt; see the notes after the results.", "values": {"filled_shells": {"Cu 3d": {"electrons_per_atom": 9.7, "centre_eV": -1.98, "lower_mark_eV": -4.1, "upper_mark_eV": -0.6}, "Br 4p": {"electrons_per_atom": 5.5, "centre_eV": -2.76, "lower_mark_eV": -4.5, "upper_mark_eV": -0.4}, "Cl 3p": {"electrons_per_atom": 5.6, "centre_eV": -3.55, "lower_mark_eV": -5.2, "upper_mark_eV": -0.7}}, "states_at_the_fermi_level_per_eV_per_atom": 0.73, "mean_states_per_eV_per_atom_in_ranges_from_the_fermi_level": {"−1.5 to 0 eV": 1.44, "−0.3 to 0 eV": 1.08, "0 to 0.3 eV": 0.45, "0 to 1.5 eV": 0.096}, "shares_at_the_fermi_level_percent": {"Cu 3d": 51, "Cl 3p": 30, "Br 4p": 17, "the rest": 1}, "states_at_the_fermi_level_per_eV_per_atom_of_its_element": {"Cu 3d": 0.87, "Br 4p": 0.87, "Cl 3p": 0.52}}, "structure": {"cell": {"a": 10.17, "c": 3.797}, "sites": [["Cu", "6h", 0.162, 0.3969, 0.25], ["Br", "2c", "1/3", "2/3", 0.25], ["Cl", "6h", 0.3247, 0.3006, 0.25]], "relaxed_in": "r²SCAN+U+rVV10 (U = 3 eV on Cu)", "starting_structure": "a calculated one from the Alexandria database"}, "ground_state": {"method": "r²SCAN+U+rVV10", "program": "our DFT code", "energy_above_hull_meV_per_atom": 51, "magnetic_order": "ferromagnetic", "kind_of_order_is_decided_in_this_method": false}, "notes_on_the_results": {"notes": ["Within 1.5 eV of the Fermi level the density of states, per eV and atom and averaged over about 0.1 eV, is highest (1.90) at the lower end of that range. Within 1.5 eV of the Fermi level it is lowest (0.000) at the upper end of that range.", "The remaining notes are on the crystal's structure and ground state.", "The magnetic order is undecided, since a rougher run with opposed spins, which are slight within the atomic spheres, ended near or below parallel spins and wasn't followed up.", "The crystal comes out as a metal with its U, which suits insulators: a U favours moments, and an order of charges or orbitals that would open a gap can be missed."]}, "run_times": {"this_property": ["Our DFT code, r²SCAN+U+rVV10 single point with density of states, 2 runs (14 atoms, 1,088-point k-mesh for the density of states, spin-polarised): 60 s (504 k-points) and 99 s (144 k-points) on 16 vCPUs."]}}